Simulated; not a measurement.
{"formula": "SrCaHfTiO6", "space_group": "F-43m", "property": "piezoelectric response", "method": {"name": "r²SCAN, from the Berry phases and stresses of strained cells, the Born charges and the vibrations at Γ, at 0 K", "program": "dft", "known_error": "In our tests of r²SCAN on three crystals like wurtzite, d₃₃ was 2 to 20% from the measured one, and a soft crystal's coefficients, or those whose electrons' and atoms' parts largely cancel, can be much further off."}, "notes": ["The values leave out spin–orbit coupling.", "The remaining notes are on the crystal's structure and ground state.", "In a wide-gap oxide of Ti, V, Nb, Ta, Mo or W, the gap in r²SCAN is typically 0 to 15% below the measured edge of absorption, by our tests."], "caution": "Some of these results are doubtful; see the notes after them.", "values": {"largest_longitudinal_e_C_per_m2": null, "largest_longitudinal_d_pC_per_N": null, "largest_shear_d_pC_per_N": null, "size_of_hydrostatic_d_pC_per_N": null, "largest_longitudinal_g_mV_m_per_N": null, "largest_thickness_coupling_k2_percent": null, "largest_shear_thickness_coupling_k2_percent": null, "largest_clamped_film_e31f_C_per_m2": null, "largest_harvesting_figure_GPa": null, "e_C_per_m2": null, "d_pC_per_N": null}, "structure": {"cell": {"a": 7.976}, "sites": [["Sr", "4a", 0, 0, 0], ["Ca", "4b", 0.5, 0.5, 0.5], ["Hf", "4c", 0.25, 0.25, 0.25], ["Ti", "4d", 0.75, 0.75, 0.75], ["O", "24g", 0.5066, 0.25, 0.25]], "relaxed_in": "r²SCAN", "starting_structure": "a calculated one from the Alexandria database"}, "ground_state": {"method": "r²SCAN", "program": "dft", "energy_above_hull_meV_per_atom": 79, "magnetic_order": "none"}, "notes_on_the_results": {"notes": ["No reliable coefficients were found. A vibration at Γ is imaginary, at 191i cm⁻¹, so in r²SCAN the crystal would distort, unless zero-point motion or heat holds it. The response to a strain is given only at a minimum. That vibration's kinetic energy is 100% O. Moving the atoms along the vibration at 191i cm⁻¹ would lower the space group to I-4, R3 or Cm, or further, depending on how its components are combined."]}, "run_times": {"this_property": ["r²SCAN DFPT Γ-point phonons, permittivity and Born charges with their ground state (10 atoms, 4×4×4 k-mesh, further k-points of its own for the field's response): 56 s on 4 vCPUs (Intel Xeon)."]}}